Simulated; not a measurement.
{"formula": "V5Sb4", "space_group": "I4/m", "property": "magnetocrystalline anisotropy and orbital moments", "method": {"name": "r²SCAN with spin–orbit coupling, in the projected form, by second variation, summed by tetrahedra, without the spins' canting", "program": "dft", "known_error": "On 20 ferromagnetic metals in our tests, given their measured structures and orders, it had the measured easy direction for 16 and the anisotropy constant within a factor of two for 10, but another order can reverse its sign. r²SCAN has no unique form for spins that can tilt. On 60 random magnets with small cells, in the DFT code but with smearing, older PAW data and coarser k-meshes, the spin–orbit part in its multicollinear form, which we trust less, differed from the projected form's by a median of 21%, and had the other sign for 6."}, "notes": ["In the calculated order, spins are opposed in all of the V1–V2 pairs at 2.85 Å and in none of the V2–V2 pairs at 3.16 Å. An element's sites are numbered as they come in the structure. The real crystal's pattern can be another.", "The anisotropy is for 0 K, and includes the dipolar energy. We haven't tested the orbital moments against measurements.", "The remaining notes are on the crystal's structure and ground state.", "r²SCAN can give a metal moments that are too large, or that the real one lacks, and can choose the wrong order.", "r²SCAN's large moments on V made several metals' volumes over 5% too large in our tests."], "structure": {"cell": {"a": 10.223, "c": 3.531}, "sites": [["V", "2a", 0, 0, 0], ["V", "8h", 0.31, 0.3916, 0], ["Sb", "8h", 0.0695, 0.2779, 0]], "relaxed_in": "r²SCAN", "starting_structure": "a calculated one from the Materials Project"}, "values": {"anisotropy_constant_MJ_per_m3": -0.37, "anisotropy_energy_meV_per_magnetic_atom": -0.084, "easy_plane_at_right_angles_to": "c", "direction_is_clear_of_the_k_point_error": true, "field_that_turns_it_out_of_the_plane_T": 2.5, "spin_magnetisation_T": 0.36, "orbital_moments_μB": {"spins along c": {"V1": -0.004, "V2": -0.02, "Sb": 0.004}, "spins along a": {"V1": -0.023, "V2": -0.017, "Sb": 0.001}}}, "ground_state": {"method": "r²SCAN", "program": "dft", "energy_above_hull_meV_per_atom": 65, "magnetic_order": "ferrimagnetic"}, "notes_on_the_results": {"notes": ["Spin–orbit coupling is added to the collinear state by second variation. In r²SCAN the spin moments within atomic spheres are V1 −1.79, V2 1.86, Sb −0.13 μB.", "The spins lie in the plane at right angles to c. Along c they cost 0.084 meV per magnetic atom more, so K = −0.366 MJ/m³, to within about 0.018 from the k-points and how they are summed.", "In meV per magnetic atom, the energy along a less that along c is made of −0.078 from spin–orbit coupling in second variation with smearing, −0.006 from removing the smearing and +0.000 from the dipolar fields between the atoms (without a sample's shape). Half the change in each element's spin–orbit energy is V −0.069, Sb −0.014. That splits what two elements cause together equally between them, and would add up to the first part if second order were exact.", "Orbital moments are means over a site's atoms, projected on orthogonalised (Löwdin) atomic orbitals, in second variation, and positive where parallel to the atom's spin.", "As a magnet it has no easy axis, and so no magnetic hardness.", "The dipolar part is summed over the spin density of the run without spin–orbit coupling. It leaves out each atom's field on itself, taking an atom to be all the points that lie nearest to it.", "In its projected form, r²SCAN sees the spin density only along the direction that is being tested, so a tilt of the spins away from that direction has no exchange field. Symmetry lets the spins cant when they lie along some of these directions. The projected form leaves out the energy of that canting, which can exceed the whole anisotropy, and reverse its sign.", "The finest k-mesh has 3,000 points. The directions' energies are summed on it by tetrahedra, which have no smearing but converge more slowly with the k-mesh. The density, the spin and orbital moments and the elements' shares have a Gaussian smearing of 0.1 eV. The PAW data and the cutoff, of 429 eV, are the defaults of the DFT code."]}, "run_times": {"this_property": ["r²SCAN single point (9 atoms, 375 k-points, spin-polarised): 44 s on 4 vCPUs (Intel Xeon).", "NumPy and SciPy, dipolar sum over the spin density: 9 s on 4 vCPUs (Intel Xeon).", "r²SCAN single point with force-theorem magnetic anisotropy, continued from the converged state (9 atoms, 375 k-points, 3,000-point k-mesh for the non-self-consistent bands, spin-polarised): 9.7 min on 4 vCPUs (Intel Xeon).", "Together these used 42 vCPU-minutes."]}}